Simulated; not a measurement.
{"formula": "Ca2Pd9Bi", "space_group": "P4/mmm", "property": "relaxed structure and formation energy", "method": {"name": "r²SCAN", "program": "dft", "known_error": "On alloys and other crystals with few anions or none in our tests, it missed measured formation enthalpies by 0.05 eV per atom and volumes by 1.5% on average. Its competing phases and elements may have used any of our builds. Put on one zero, their energies agreed within 0.13 meV per atom in nine of ten, but about one magnetic run in fifty ended in another state."}, "notes": ["A learned potential took the relaxation's first steps, and DFT finished it. No distortion of lower symmetry was looked for, except any that an order of spins or orbitals brings, so the crystal may be unstable against one.", "The values with spin–orbit coupling rest on a further run, with no atom moved. All the others leave it out. In our tests on four compounds of Pb, formation energies lay 0.12 eV per atom below measured enthalpies on average without the coupling, and 0.03 below with it.", "The hull is built from a list of measured and predicted phases of these elements, in the same method. Most of those were relaxed by a learned potential and then loosely by DFT, which in a few left the potential's cell as it was.", "In our tests the cohesive energies of 22 transition metals missed by 0.4 eV per atom on average, and a compound carries its elements' errors in proportion.", "Without spin–orbit coupling, which lowers free atoms of Tl, Pb, Bi and Po, the cohesive energy is too high.", "The states at the Fermi level are averaged over about 0.1 eV.", "A label such as Pd1 counts that element's sites, in the structure's order.", "The formation energy is relative to fcc Ca, fcc Pd (ferromagnetic in r²SCAN, unlike the real metal; the moments lower that metal by about 10 meV per Pd atom) and rhombohedral Bi.", "Our list of phases has no other structure of this formula, so none was compared."], "structure": {"cell": {"a": 4.095, "c": 12.261}, "sites": [["Ca", "2g", 0, 0, 0.335], ["Pd", "1c", 0.5, 0.5, 0], ["Pd", "2e", 0, 0.5, 0.5], ["Pd", "2h", 0.5, 0.5, 0.3302], ["Pd", "4i", 0, 0.5, 0.163], ["Bi", "1a", 0, 0, 0]], "relaxed_in": "r²SCAN", "before_relaxation": {"source": "a calculated one from the Alexandria database", "space_group": "P4/mmm", "cell": {"a": 4.129, "c": 12.387}, "sites": [["Ca", "2g", 0, 0, 0.3345], ["Pd", "1c", 0.5, 0.5, 0], ["Pd", "2e", 0, 0.5, 0.5], ["Pd", "2h", 0.5, 0.5, 0.3298], ["Pd", "4i", 0, 0.5, 0.163], ["Bi", "1a", 0, 0, 0]]}}, "values": {"formation_energy_eV_per_atom": -0.433, "energy_above_hull_meV_per_atom": 36, "cohesive_energy_eV_per_atom": 4.05, "band_gap_eV": 0.0, "states_at_fermi_level_per_eV_per_atom": 0.62, "unenhanced_sommerfeld_coefficient_mJ_per_K2_per_mol_of_atoms": 1.46, "density_g_per_cm3": 10.07, "volume_Å3_per_atom": 17.13, "magnetic_order": "none", "formation_energy_with_spin_orbit_eV_per_atom": -0.409, "band_gap_with_spin_orbit_eV": 0.0, "states_at_fermi_level_with_spin_orbit_per_eV_per_atom": 0.64, "dimensions_of_bonding": 3, "is_polar": false, "nearest_neighbours_Å": {"Pd–Bi": 2.86, "Pd–Pd": 2.86, "Ca–Pd": 2.88}, "neighbours": {"Ca": "12 Pd (4 at 2.88, 4 at 2.90 and 4 at 2.94 Å) [cuboctahedron]", "Pd1": "8 Pd at 2.86 Å and 4 Bi at 2.90 Å [cuboctahedron]", "Pd2": "4 Ca at 2.88 Å and 8 Pd (4 at 2.90 and 4 at 2.92 Å) [cuboctahedron]", "Pd3": "4 Ca at 2.90 Å and 8 Pd (4 at 2.90 and 4 at 2.92 Å) [cuboctahedron]", "Pd4": "8 Pd (2 at 2.86 and 6 at 2.90 Å), 2 Bi at 2.86 Å and 2 Ca at 2.94 Å [cuboctahedron]", "Bi": "12 Pd (8 at 2.86 and 4 at 2.90 Å) [cuboctahedron]"}, "lowest_mixture_of_other_formulas": [{"formula": "CaPd6Bi", "space_group": "Fm-3m", "share_of_atoms": 0.667, "formation_energy_eV_per_atom": -0.417, "structure_is_from": "our own calculations"}, {"formula": "CaPd3", "space_group": "R-3m", "share_of_atoms": 0.333, "formation_energy_eV_per_atom": -0.571, "structure_is_by_analogy": true}], "energy_above_that_mixture_meV_per_atom": 36}, "notes_on_the_results": {"notes": ["The relaxed crystal is itself among the listed phases, one from Alexandria.", "No lower state came from starting with parallel spins."]}, "run_times": {"relaxation_and_ground_state": ["The learned potential PET-MAD, first guess at the structure, which DFT may not use (12 atoms): 11 s on 4 vCPUs (AMD EPYC).", "r²SCAN single point, 5 runs (12 atoms): from 11 s to 19 s (both of those: 144 k-points, spin-polarised, light settings) on 4 vCPUs, summing to 70 s.", "r²SCAN relaxation (12 atoms, 243 k-points, 5 steps): 10 s on 16 vCPUs (AMD EPYC).", "r²SCAN single point with band energies (12 atoms, 256 k-points, bands at 130 k-points): 10 s on 16 vCPUs (AMD EPYC).", "r²SCAN single point with density of states (12 atoms, 147 k-points, 1,176-point k-mesh for the density of states): 9 s on 16 vCPUs (AMD EPYC).", "r²SCAN+SOC single point with density of states (12 atoms, 147 k-points, 1,176-point k-mesh for the density of states): 30 s on 16 vCPUs (AMD EPYC).", "Together these used 21 vCPU-minutes."]}}